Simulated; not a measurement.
{"formula": "AlSiCN", "space_group": "P3m1", "property": "Seebeck coefficient against doping and temperature", "of": {"carriers": "holes"}, "method": {"name": "Boltzmann equation at a constant relaxation time, on HSE06's bands with spin–orbit coupling, as our own script fitted them to its levels and r²SCAN's", "program": "The DFT code and BoltzTraP2 26.3.1", "known_error": "In our only tests with gaps over 1 eV in r²SCAN, on three oxides and TiCoSb, whose gaps reach 2.2 eV, it fell short of all 14 measured coefficients, typically by a third."}, "notes": ["BoltzTraP2 interpolated the bands from 333 k-points that symmetry leaves distinct, and misses further points near the edges by about 1 meV.", "Each mass is that of one parabolic band with as many holes and the same conductivity or Seebeck coefficient.", "The values without an axis are for grains of all orientations side by side.", "While one sign of carrier conducts, the coefficient depends on how the relaxation time changes with energy, and not on its length. The second set of values has scattering in proportion to the density of states, which in doped crystals missed measurements by more, nearly always falling short, and sometimes had the wrong sign.", "The highest power factor is sought among the dopings of 10¹⁷ to 10²¹ per cm³ that give the coefficient the carriers' own sign, and leave the Fermi level within 0.5 eV of the gap.", "Doping only moves the Fermi level in the static crystal's bands, which is crude at 10²¹ per cm³. Phonon drag and polarons are left out, and whether the crystal can be so doped or so heated isn't calculated.", "The remaining notes are on the crystal's structure and ground state.", "The gap in r²SCAN is typically 20 to 30% too narrow, by our tests."], "values": {"net_doping_per_cm3": [1e+18, 1e+19, 1e+20, 1e+21], "seebeck_coefficient_microvolt_per_K": {"300 K": [595, 398, 209, 69], "600 K": [688, 490, 295, 118], "900 K": [737, 538, 341, 153]}, "seebeck_coefficient_with_scattering_by_density_of_states_microvolt_per_K": {"300 K": [529, 334, 159, 51], "600 K": [635, 438, 246, 94], "900 K": [692, 494, 299, 124]}, "seebeck_coefficient_by_axis_microvolt_per_K": {"a": {"300 K": [597, 400, 211, 71], "600 K": [690, 492, 297, 119], "900 K": [738, 539, 342, 153]}, "c": {"300 K": [576, 379, 189, 40], "600 K": [655, 457, 262, 92], "900 K": [720, 523, 328, 168]}}, "conductivity_over_relaxation_time_1e18_per_ohm_m_s": {"300 K": [0.027, 0.27, 2.7, 28], "600 K": [0.027, 0.27, 2.7, 27], "900 K": [0.027, 0.27, 2.7, 27]}, "conductivity_over_relaxation_time_by_axis_1e18_per_ohm_m_s": {"a": {"300 K": [0.037, 0.37, 3.8, 40], "600 K": [0.038, 0.38, 3.9, 39], "900 K": [0.038, 0.38, 3.8, 38]}, "c": {"300 K": [0.006, 0.06, 0.58, 3.9], "600 K": [0.0049, 0.049, 0.48, 3.6], "900 K": [0.0043, 0.043, 0.42, 3.6]}}, "fermi_level_below_the_valence_band_top_eV": {"300 K": [-0.11, -0.05, 0.02, 0.17], "600 K": [-0.27, -0.15, -0.03, 0.15], "900 K": [-0.46, -0.28, -0.1, 0.13]}, "conductivity_mass_in_electron_masses": {"300 K": [1.1, 1.1, 1.0, 1.0], "600 K": [1.0, 1.0, 1.0, 1.0], "900 K": [1.0, 1.0, 1.0, 1.1]}, "seebeck_mass_in_electron_masses": {"300 K": [2.2, 2.2, 2.2, 2.4], "600 K": [2.3, 2.3, 2.3, 2.2], "900 K": [2.2, 2.2, 2.2, 2.1]}, "highest_power_factor_over_relaxation_time_1e10_W_per_m_K2_s": {"300 K": 15, "600 K": 39, "900 K": 63}, "doping_at_that_power_factor_per_cm3": {"300 K": 5e+20, "600 K": 7e+20, "900 K": 1e+21}, "seebeck_coefficient_at_that_power_factor_microvolt_per_K": {"300 K": 105, "600 K": 145, "900 K": 156}, "gap_of_these_bands_eV": 4.4}, "structure": {"cell": {"a": 3.091, "c": 5.022}, "sites": [["Al", "1a", 0, 0, 0], ["Si", "1b", "1/3", "2/3", 0.4894], ["C", "1a", 0, 0, 0.6011], ["N", "1b", "1/3", "2/3", 0.1293]], "relaxed_in": "r²SCAN", "starting_structure": "a calculated one from the Materials Project"}, "ground_state": {"method": "r²SCAN", "program": "dft", "energy_above_hull_meV_per_atom": 38, "magnetic_order": "none"}, "notes_on_the_results": {"notes": ["The bands are r²SCAN's, corrected by a fit to HSE06's own levels at 72 k-points. Near the edges the fit misses a point that is left out of it by about 1 meV, on average.", "The bands have a gap of 4.40 eV, against a gap of 3.88 eV in r²SCAN with spin–orbit coupling.", "Within 0.3 eV of their top, the valence bands have maxima at Γ (one valley, shared by 2 bands)."]}, "run_times": {"this_property": ["r²SCAN+SOC single point with band energies, 4 runs (4 atoms, 243 k-points): from 6 s (bands at 24 k-points) to 13 s (bands at 178 k-points) on 4 vCPUs, summing to 42 s.", "Gaussian-process model of a hybrid's correction to the bands, 3 runs: 1 to 2 s each on 4 vCPUs (AMD EPYC), summing to 4 s.", "HSE06+SOC single point with band energies, 2 runs (4 atoms, 144 k-points, light settings): 20 s (bands at 28 k-points) and 20 s (bands at 20 k-points) on 16 vCPUs (AMD EPYC).", "BoltzTraP2, band interpolation and Boltzmann transport (4 atoms, 10 bands, 333 irreducible k-points): 15 s on 4 vCPUs (AMD EPYC).", "BoltzTraP2, band interpolation and search for valleys (4 atoms, 10 bands, 333 irreducible k-points): 9 s on 4 vCPUs (AMD EPYC).", "Together these used 15 vCPU-minutes."]}}